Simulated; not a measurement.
{"formula": "Sn3SeS2", "space_group": "Immm", "property": "relaxed structure and formation energy", "method": {"name": "r²SCAN+rVV10", "program": "our DFT code"}, "notes": ["A learned potential took the relaxation's first steps, and DFT finished it. No distortion of lower symmetry was looked for, except any that an order of spins or orbitals brings, so the crystal may be unstable against one.", "The values with spin–orbit coupling rest on a further run, with no atom moved. All the others leave it out. In our tests on six compounds, our DFT code and VASP differed by 0.01 eV per atom on average in the coupling's effect on the formation energy.", "The hull is built from a list of measured and predicted phases of these elements, in the same method. Most of those were relaxed by a learned potential and then loosely by DFT, which in a few left the potential's cell as it was.", "A label such as Sn1 counts that element's sites, in the structure's order.", "The formation energy is relative to grey Sn, trigonal Se and orthorhombic S₈.", "Its two gaps alone don't show whether spin–orbit coupling has inverted the bands."], "caution": "Some of these results are doubtful; see the notes after them.", "structure": {"cell": {"a": 4.134, "b": 5.857, "c": 12.405}, "sites": [["Sn", "2a", 0, 0, 0], ["Sn", "4i", 0, 0, 0.3271], ["Se", "2d", 0.5, 0, 0.5], ["S", "4j", 0.5, 0, 0.1649]], "relaxed_in": "r²SCAN+rVV10", "before_relaxation": {"source": "a calculated one from the Alexandria database", "space_group": "Immm", "cell": {"a": 4.176, "b": 5.919, "c": 12.557}, "sites": [["Sn", "2a", 0, 0, 0], ["Sn", "4i", 0, 0, 0.3268], ["Se", "2d", 0.5, 0, 0.5], ["S", "4j", 0.5, 0, 0.1652]]}}, "values": {"formation_energy_eV_per_atom": -0.427, "energy_above_hull_meV_per_atom": 80, "cohesive_energy_eV_per_atom": 3.64, "band_gap_eV": 0.0, "states_at_fermi_level_per_eV_per_atom": 0.015, "unenhanced_sommerfeld_coefficient_mJ_per_K2_per_mol_of_atoms": 0.04, "density_g_per_cm3": 5.52, "volume_Å3_per_atom": 25.03, "magnetic_order": "none", "formation_energy_with_spin_orbit_eV_per_atom": -0.416, "band_gap_with_spin_orbit_eV": 0.17, "dimensions_of_bonding": 3, "is_polar": false, "nearest_neighbours_Å": {"Sn–S": 2.88, "Sn–Se": 2.93}, "neighbours": {"Sn1": "4 S at 2.91 Å and 2 Se at 2.93 Å [SnS₄Se₂ octahedron]", "Sn2": "4 S (2 at 2.88 and 2 at 2.93 Å) and 2 Se at 2.98 Å [SnS₄Se₂ octahedron]", "Se": "6 Sn (2 at 2.93 and 4 at 2.98 Å)", "S": "6 Sn (2 at 2.88, 2 at 2.91 and 2 at 2.93 Å)"}, "lowest_mixture_of_other_formulas": [{"formula": "SnS", "space_group": "Pnma", "share_of_atoms": 0.667, "formation_energy_eV_per_atom": -0.522, "structure_is_from": "the Materials Project"}, {"formula": "SnSe", "space_group": "Pnma", "share_of_atoms": 0.333, "formation_energy_eV_per_atom": -0.478, "structure_is_from": "the Materials Project"}], "energy_above_that_mixture_meV_per_atom": 80}, "notes_on_the_results": {"notes": ["The states at the Fermi level are averaged over about 0.1 eV. The mesh of k-points doesn't resolve so few, so they and the Sommerfeld coefficient are only rough.", "Through its 2 Se and 4 S, each Sn shares edges with 12 Sn, and corners with 6 Sn (Sn–S/Se–Sn 176 to 180°).", "Another structure of this formula, one from OQMD in space group P-3m1, lies 3 meV per atom below the crystal, which counts as a tie, and has nearly the same volume.", "No moments survive from a start with parallel spins.", "Any gap is under 0.05 eV, as the valence and conduction bands touch or nearly do.", "Its bands, in r²SCAN+rVV10, touch or overlap only slightly, and that functional can close a real gap."], "on_the_method": {"known_error": "On compounds with a large volume per atom in our tests, it missed measured formation enthalpies by 0.06 eV per atom and volumes by 1.7% on average. Its competing phases and elements may have used any of our builds. Put on one zero, their energies agreed within 0.13 meV per atom in nine of ten, but about one magnetic run in fifty ended in another state."}}, "run_times": {"relaxation_and_ground_state": ["The learned potential PET-MAD, first guess at the structure, which DFT may not use (6 atoms): 13 s on 4 vCPUs (AMD EPYC).", "Our DFT code, r²SCAN+rVV10 single point (6 atoms, 64 k-points, spin-polarised): 10 s on 4 vCPUs (AMD EPYC).", "Our DFT code, r²SCAN+rVV10 relaxation (6 atoms, 135 k-points, 6 steps): 15 s on 4 vCPUs (AMD EPYC).", "Our DFT code, r²SCAN+rVV10 relaxation (6 atoms, 243 k-points, 5 steps): 8 s on 16 vCPUs (AMD EPYC).", "Our DFT code, r²SCAN+rVV10 single point with band energies, 2 runs (6 atoms, 144 k-points): 6 s (bands at 163 k-points) and 13 s (bands at 769 k-points) on 16 vCPUs (AMD EPYC).", "Our DFT code, r²SCAN+rVV10 single point with band energies, 3 runs (6 atoms, 144 k-points): from 9 s (bands at 61 k-points) to 12 s (bands at 34 k-points) on 4 vCPUs (AMD EPYC), summing to 31 s.", "Our DFT code, r²SCAN+rVV10 single point with density of states (6 atoms, 135 k-points, 1,080-point k-mesh for the density of states): 7 s on 16 vCPUs (AMD EPYC).", "Our DFT code, r²SCAN+rVV10+SOC single point with density of states (6 atoms, 135 k-points, 1,080-point k-mesh for the density of states): 21 s on 16 vCPUs (AMD EPYC).", "Our DFT code, r²SCAN+rVV10+SOC single point with band energies, 2 runs (6 atoms, 135 k-points): 12 s (bands at 11 k-points) and 33 s (with a search for the band edges over many further k-points) on 16 vCPUs.", "Together these used 31 vCPU-minutes."]}}